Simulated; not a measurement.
{"formula": "RbTl2SeF", "space_group": "P2_1/m", "property": "effective masses", "method": {"name": "r²SCAN+rVV10 without spin–orbit coupling or phonons, as the bare bands' conductivity masses, averaged over each edge's carriers at 300 K", "program": "The DFT code and BoltzTraP2 26.3.1", "known_error": "In our tests against HSE06 with spin–orbit coupling, r²SCAN's mean masses were 8% off for the electrons of 12 semiconductors and 13% off for the holes of nine, which were mostly too light."}, "notes": ["A carrier's mass is the harmonic mean over directions.", "The distance to the next band is the least at one k-point, among the states within 0.1 eV of the edge.", "Spin–orbit coupling on its heavy atoms can change the masses markedly.", "Coordinates of k are in the reciprocal axes of the conventional cell.", "The remaining notes are on the crystal's structure and ground state.", "Without spin–orbit coupling, a narrow gap in r²SCAN+rVV10 of a compound of Sb, Te, Hg or Tl can be too wide as well as too narrow."], "caution": "The crystal's structure or ground state is in some doubt; see the notes after the results.", "structure": {"cell": {"a": 7.531, "b": 4.385, "c": 8.932, "beta": 95.97}, "sites": [["Rb", "2e", 0.2202, 0.25, 0.4664], ["Tl", "2e", 0.1239, 0.25, 0.8818], ["Tl", "2e", 0.6389, 0.25, 0.8628], ["Se", "2e", 0.6267, 0.25, 0.2211], ["F", "2e", 0.9519, 0.25, 0.6447]], "relaxed_in": "r²SCAN+rVV10", "starting_structure": "a calculated one from the Alexandria database"}, "values": {"electron_mass_mₑ": 0.45, "electron_masses_by_direction_mₑ": {"along b": 0.31, "at 8° from a": 0.47, "at 8° from the normal to the ab plane": 0.77}, "electron_density_of_states_mass_mₑ": 0.75, "effective_density_of_conduction_states_at_300_K_per_cm3": 1.6e+19, "conduction_bottom_at": "near k = (0, 0.35, 0.49)", "distance_to_the_next_conduction_band_eV": 0.86, "hole_mass_mₑ": 0.5, "hole_masses_by_direction_mₑ": {"along b": 0.31, "along a": 0.37, "normal to the ab plane": 14}, "hole_density_of_states_mass_mₑ": 1.4, "effective_density_of_valence_states_at_300_K_per_cm3": 4.4e+19, "valence_top_at": "near k = (0.18, 0, −0.31)", "distance_to_the_next_valence_band_eV": 0.39}, "ground_state": {"method": "r²SCAN+rVV10", "program": "dft", "energy_above_hull_meV_per_atom": 73, "magnetic_order": "none"}, "notes_on_the_results": {"notes": ["The remaining notes are on the crystal's structure and ground state.", "Started from a learned potential's guess instead, DFT relaxes the crystal into another form, with space group P2_1/m and 29.32 Å³ per atom, which is 7 meV per atom lower, and which the energy above the hull doesn't count."]}, "run_times": {"this_property": ["r²SCAN+rVV10 single point with band energies, 6 runs (10 atoms, 36 k-points): from 7 s (bands at 320 k-points) to 22 s (bands at 275 k-points) on 16 vCPUs, summing to 78 s.", "r²SCAN+rVV10 single point with band energies (10 atoms, 36 k-points, bands at 1 k-point): 14 s on 4 vCPUs (Intel Xeon).", "BoltzTraP2, band interpolation and Boltzmann transport (10 atoms, 4 bands, 815 irreducible k-points): 26 s on 4 vCPUs (AMD EPYC).", "Together these used 23 vCPU-minutes."]}}